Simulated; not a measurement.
{"formula": "YPSe3S", "space_group": "P-1", "property": "surface energy and band edges", "of": {"face": "(0 0 1)", "termination": "Se, with SeS at 0.98 Å beneath it as cut"}, "method": {"name": "r²SCAN+rVV10 on a slab, with HSE06 for the band edges that are marked so", "program": "dft", "known_error": "In our tests on ten faces, ionisation energies were on average 0.4 eV off in HSE06 and 0.8 in r²SCAN, and up to 1.1 and 1.7 too low (MgO), and seven faces' affinities 0.3 and 0.4 eV off on average, and up to 0.9 and 1.2; the surface energy is untested."}, "notes": ["Layers, chains or molecules can stay where the learned potential left them, with forces under the limit, so the outer atoms' moves are unsure.", "The cut breaks no bond between nearest neighbours.", "The slab is bare and stoichiometric. A learned potential (PET-OMat) chose its cut and starting positions, from which r²SCAN+rVV10 relaxed it, with its middle held. A reconstruction may have been missed.", "The remaining notes are on the crystal's structure and ground state.", "The gap in r²SCAN+rVV10 is typically 20 to 30% too narrow, by our tests."], "structure": {"cell": {"a": 6.57, "b": 6.746, "c": 7.033, "alpha": 87.66, "beta": 87.79, "gamma": 84.62}, "sites": [["Y", "2i", 0.2059, 0.2075, 0.0619], ["P", "2i", 0.2987, 0.7579, 0.7956], ["Se", "2i", 0.104, 0.5129, 0.7518], ["Se", "2i", 0.3791, 0.7676, 0.1005], ["Se", "2i", 0.4315, 0.2573, 0.3902], ["S", "2i", 0.0945, 0.0055, 0.7461]], "relaxed_in": "r²SCAN+rVV10", "starting_structure": "a calculated one from the Open Quantum Materials Database", "slab": {"atoms": 36, "thickness_A": 21.1, "surface_cell": {"a": 6.57, "b": 6.75, "gamma": 84.6}}}, "values": {"surface_energy_J_per_m2": 0.13, "cleavage_energy_meV_per_A2": 16.5, "ionisation_energy_eV": 6.1, "electron_affinity_eV": 4.49, "ionisation_energy_hse06_eV": 6.4, "electron_affinity_hse06_eV": 4.23, "gap_at_face_eV": 1.61, "tensile_surface_stress_averaged_over_directions_N_per_m": 0.1, "outer_atoms_move_out_from_slab_middle_A": {"Se": 0.02}}, "ground_state": {"method": "r²SCAN+rVV10", "program": "dft", "energy_above_hull_meV_per_atom": 1, "magnetic_order": "none"}, "run_times": {"this_property": ["The learned potential PET-OMat, first guess at the structure, which DFT may not use (12 atoms): 14 s on 4 vCPUs (AMD EPYC).", "The learned potential PET-OMat, screening and relaxations of candidate slabs, 3 runs (at most 128 atoms): from 56 s (1 face) to 5.4 min (15 faces) on 16 vCPUs (AMD EPYC), summing to 7.4 min.", "r²SCAN+rVV10 relaxation in a fixed cell, 10 runs (cell with vacuum): from 22 s (24 atoms, 9 k-points, 5 steps) to 47 s (60 atoms, 6 k-points, 5 steps) on 16 vCPUs, summing to 5.1 min.", "r²SCAN+rVV10 single point, 13 runs: from 7 s (12 atoms, 60 k-points) to 46 s (60 atoms, 12 k-points, cell with vacuum) on 16 vCPUs, summing to 4.4 min.", "r²SCAN+rVV10 single point, 5 runs: from 14 s (12 atoms, 48 k-points) to 22 s (24 atoms, 4 k-points, cell with vacuum) on 4 vCPUs (AMD EPYC), summing to 95 s.", "r²SCAN+rVV10 single point with band energies, 5 runs (12 k-points, cell with vacuum): from 33 s (36 atoms, bands at 20 k-points) to 80 s (60 atoms, bands at 17 k-points) on 16 vCPUs (AMD EPYC), summing to 4.6 min.", "r²SCAN+rVV10 single point with band energies, 2 runs (12 atoms, bands at 1 k-point): 9 s (24 k-points) and 13 s (36 k-points) on 4 vCPUs (AMD EPYC).", "HSE06 single point with band energies (12 atoms, 36 k-points, bands at 5 k-points): 31 s on 16 vCPUs (AMD EPYC).", "HSE06 single point, 5 runs (4 k-points, cell with vacuum): from 21 s (24 atoms) to 69 s (36 atoms) on 16 vCPUs (AMD EPYC), summing to 3.2 min.", "Together these used 6.9 vCPU-hours.", "These runs were for 5 cuts of its faces together."]}}